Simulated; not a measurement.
{"formula": "Na2Se3", "space_group": "Pnma", "property": "point defect", "of": {"defect": "As on Se's site", "site": ["Se", "4c", 0.3813, 0.25, 0.197]}, "method": {"name": "r²SCAN supercell at one k-point, searched from several starting structures in PBEsol, corrected for its size, and set against HSE06's band edges", "program": "VASP 6.6.1, with our DFT code for the band edges and the permittivity, and pydefect 0.10.1 for the correction", "known_error": "Twenty-four acceptors' levels were 0.26 eV from measured ones on average, and mostly too deep; formation energies were 0.5 eV off for Schottky and Frenkel pairs, nearly all in halides, and a like calculation of neutral oxygen vacancies was 0.8 eV off."}, "caution": "The crystal's structure or ground state is in some doubt; see the notes after the results.", "structure": {"cell": {"a": 14.012, "b": 8.409, "c": 4.204}, "sites": [["Na", "8d", 0.1216, 0.0265, 0.2003], ["Se", "4c", 0.0204, 0.25, 0.647], ["Se", "4c", 0.2455, 0.25, 0.843], ["Se", "4c", 0.3813, 0.25, 0.197]], "relaxed_in": "r²SCAN", "starting_structure": "a guess, made by putting other elements into another crystal's structure, and relaxing or resizing it with learned potentials"}, "values": {"host_band_gap_eV": 1.4, "stable_charges": [1, 0, -1], "transition_levels": [{"charges": "+1/0", "above_valence_band_eV": 0.28, "below_conduction_band_eV": 1.12}, {"charges": "0/-1", "above_valence_band_eV": 1.16, "below_conduction_band_eV": 0.24}], "formation_energy_with_fermi_level_at_valence_band_top_eV": {"+1": 0.66, "0": 0.94, "-1": 2.09}, "formation_energy_with_fermi_level_in_mid_gap_eV": 0.94, "growth_for_these_energies": {"favours_the_defect": "most", "chemical_potentials_from_elements_at_0_K_eV": {"As": -0.72, "Se": -0.07}, "in_equilibrium_with": ["solid Na₂Se₂ from the Materials Project", "solid Na₃AsSe₄ (structure by analogy)"]}, "unpaired_electrons": {"+1": 0, "0": 1, "-1": 0}, "capture_of_a_carrier": {"charge_before": -1, "captures": "hole", "zero_phonon_line_eV": 1.16, "relaxation_energy_eV": 0.34, "mean_phonon_energy_meV": 20, "huang_rhys_factor": 16.5, "classical_barrier_to_nonradiative_capture_eV": 0.5, "emission_peak_if_radiative_eV": 0.82, "emission_width_at_300_K_eV": 0.32}}, "ground_state": {"method": "r²SCAN", "program": "our DFT code", "energy_above_hull_meV_per_atom": 0, "magnetic_order": "none"}, "notes_on_the_results": {"notes": ["Charges from +1 to −1 were calculated, in a supercell of 80 atoms whose images lie 11.9 Å apart. There, at one mean-value k-point, away from Γ, VASP relaxed eleven defect structures with PBEsol, and then, with r²SCAN, the best at each charge that the defect held. A relaxation stops, often at its first step in the second functional, once it is predicted to gain under 4 meV more in the first or 8 meV in the second, and that gain is counted. One that runs out of steps may have up to 50 meV left. The size correction (after Kumagai and Oba) uses a static permittivity of 6.0 to 18.8 by axis. Of three sites it is on the one that is lowest at a charge of −1, by 0.55 and 0.63 eV in PBEsol. Its other charges were started only there, and on another site its levels may differ.", "Aligned by the mean electrostatic potential, HSE06's valence-band top lies 0.36 eV below r²SCAN's, and its conduction-band bottom 0.24 eV above r²SCAN's, whose gap is 0.79 eV with the supercell's settings. Unless it is said below, a deep level stays put while those edges move, so its depth changes by that edge's shift.", "At a charge of −1, it has 2 Se at 2.48 Å, where Se had 2 Se at 2.42 Å. At a charge of 0, with one unpaired electron and 55% of the atoms' spin on one As, it has 2 Se at 2.40 Å, where Se had 2 Se at 2.42 Å. At a charge of +1, it has 2 Se at 2.35 Å, where Se had 2 Se at 2.42 Å.", "At a charge of −1 the defect can capture a hole from the valence-band top, which frees 1.16 eV. The atoms then move, by 2.7 amu^½ Å in mass-weighted distance, and give 0.34 eV to phonons, so the emission peaks at 0.82 eV. Of that relaxation, 0.12 eV is the correction for the cell's size, mostly for the ions' polarisation beyond it. The motion and its forces are only those within the cell. By the forces that set off that motion, the phonons' mean energy is 20 meV, and so the Huang–Rhys factor is 17. That makes the band 0.19 eV wide at half its height in the cold, and 0.32 eV at 300 K. The two states' parabolas cross 0.50 eV up, which is the classical barrier to capture without light. Any error in HSE06's gap passes into these energies. Stiff modes rule the phonons' mean energy, so the Huang–Rhys factor is a lower bound. In our tests in GaN, this method's emission peaks were 0.15 to 0.9 eV too low.", "The level (+1/0) lies inside r²SCAN's own valence band, and would leave the gap if it moved with that edge to HSE06's. The level (0/−1) lies inside r²SCAN's own conduction band, and would leave the gap if it moved with that edge to HSE06's. By this method, the last electron at a charge of −1 is bound hardly more deeply, if at all, than one that traps itself in the perfect crystal, which gains perhaps 0.23 eV with its self-interaction avoided. So it may belong or pass to the host, and that charge may not be stable. Only the nearest neighbours are listed, so longer bonds may be left out.", "The remaining notes are on the crystal's structure and ground state.", "Learned potentials relaxed some other structures of this formula and put them higher, and DFT didn't calculate them, so one may still be lower.", "At its size, the gap in r²SCAN is typically 20 to 40% too narrow, by our tests, and can be under half the real one."]}, "run_times": {"this_property": ["Our DFT code, r²SCAN single point (20 atoms, 30 k-points): 29 s on 4 vCPUs (Intel Xeon).", "Our DFT code, HSE06 single point with band energies (20 atoms, 32 k-points, bands at 2 k-points): 2.7 min on 32 vCPUs (Intel Xeon).", "Our DFT code, r²SCAN single point with band energies (20 atoms, 42 k-points, bands at 4 k-points): 45 s on 4 vCPUs (Intel Xeon).", "Our DFT code, r²SCAN DFPT Γ-point phonons, permittivity and Born charges with their ground state (20 atoms, 48 k-points, further k-points of its own for the field's response): 3.3 min on 16 vCPUs (Intel Xeon).", "Our DFT code, r²SCAN DFPT Γ-point phonons with their ground state (20 atoms, 180 k-points): 4.6 min on 16 vCPUs (Intel Xeon).", "pydefect, finite-size charge corrections, 11 runs: 2 to 3 s each on 4 vCPUs (AMD EPYC), summing to 30 s.", "Its runs, timed or not, include those on the perfect crystal, and any on an element, but not those behind its hull of competing phases."]}}